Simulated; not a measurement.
{"material": "AlN with Y on 33.3% of the cation sites, as a (0001) film at +1% biaxial strain", "series": ["AlN with 16 X on cation sites, in a cell of 48 formula units, as a film at +1% strain: the element X changes", "AlN with n Y on cation sites, in a cell of 48 formula units, as a film at +1% strain: the number n changes", "AlN with 16 Y on cation sites, in a cell of 48 formula units, as a film: the strain changes"], "method": "Plane-wave PAW DFT in our DFT code, with static nuclei, in a neutral periodic cell of 48 formula units, Al32Y16N48. Structures were searched with the learned potential PET-MAD, which also proposed the steps, and relaxed on r²SCAN+rVV10's forces at the k-point (¼, ¼, ¼). Values in r²SCAN, PBEsol and LDA are each relaxed again in that functional, on its own lattice, and HSE06's are single points on the r²SCAN+rVV10 structures. Energies, gaps and charges are taken on four k-points that include Γ, after a search for lower electronic states, which also tries spin in the main method, and in the others if the gap is narrow. A gap is between the last filled and the first empty level there, a defect's included. The smooth cutoff is centred at 570 eV, or 510 eV in HSE06. The film is a bulk cell with no surfaces, whose plane is held at this strain from the same composition's stress-free wurtzite phase (positive is tensile). Its height is free. The cations are in one fixed quasi-random arrangement. Coordinations are Hoppe's effective ones, with their weighted bond lengths. The layered structure is the wurtzite's own cell, relaxed with each column's mean buckling held at zero, so it needn't be a minimum. Two cells' levels are lined up by the mean electrostatic potential at their N atoms. There is no vibrational, surface or interface energy.", "known_errors": ["The checks against measurements give mean differences, for r²SCAN+rVV10 unless another method is named. Our marks were set beforehand. A value's is in brackets, and changes between compositions or stresses have to be within 50% of their size, with 80% going the right way.", "The lattice constant a, against AlScN and GaScN films: 0.8% off on 13 values (mark 1%); the changes are 31% off; 9 of 9 go the right way. This met our marks.", "The ratio c/a, against AlScN, AlBN, GaScN and ZnMgO films: 0.9% off on 20 values (mark 1.5%); the changes are 33% off; 12 of 12 go the right way. This met our marks.", "The HSE06 gap, against AlScN, AlBN, AlYN and ZnMgO films: 12% off on 13 values (mark 10%); the changes are 39% off; 7 of 8 go the right way. This missed our marks.", "The dopant's share past which rock salt is lower than wurtzite, against where it first appears in films: 33% off on 4 values (mark 25%). This missed our marks. It's 49% against 35 to 40% in AlScN, 37% against 58% in ZnMgO, and 19% against 30% in AlCrN.", "Other dopants weren't checked, nor the effects of vacancies or strain.", "VASP's r²SCAN+rVV10 differs by 1% on 7 energies (of 339 meV per formula unit on average).", "In undoped crystals, on 33 energies (of 350 meV per formula unit on average), the differences from the RPA are 3% for r²SCAN+rVV10, 5% for r²SCAN, 9% for PBEsol, 6% for LDA and 4% for HSE06.", "A doped cell's stress-free phases are searched twice, the second time harder. So a lower form may remain.", "Another quasi-random arrangement of the dopants changed 36 energies between phases by 5% on average, and 27 meV per formula unit at most."], "energy_over_the_wurtzite_phase_meV_per_formula_unit": {"layered hexagonal (held flat)": {"r²SCAN+rVV10": 283.6, "r²SCAN": 286.2, "PBEsol": 244.8, "LDA": 251.6, "HSE06": 276.0, "methods_agree_on_the_sign": "yes"}}, "lowest_of_these": {"r²SCAN+rVV10": "wurtzite", "r²SCAN": "wurtzite", "PBEsol": "wurtzite", "LDA": "wurtzite", "HSE06": "wurtzite"}, "changes": {"from": "AlN with Y on 33.3% of the cation sites, as a (0001) film at 0% biaxial strain", "the layered hexagonal (held flat) phase's energy over the wurtzite phase's, in meV per formula unit": {"r²SCAN+rVV10": -51.0, "r²SCAN": -48.7, "PBEsol": -52.0, "LDA": -54.6, "HSE06": -49.7, "methods_agree_on_the_sign": "yes"}, "the wurtzite phase's gap, in eV": {"r²SCAN+rVV10": -0.09, "r²SCAN": -0.08, "PBEsol": -0.07, "LDA": -0.09, "HSE06": -0.07, "methods_agree_on_the_sign": "yes"}, "the wurtzite phase's last filled and first empty levels, in eV": {"HSE06": [0.02, -0.05]}}, "phases": {"wurtzite": {"search": "PET-MAD relaxed 17 starts, of which 17 kept this phase, and r²SCAN+rVV10 refined 1.", "r²SCAN+rVV10": {"a_A": 3.379, "c_A": 5.114, "c_over_a": 1.513, "mean_u": 0.3981, "least_and_most_buckling_of_a_column_A": [0.2, 0.7], "volume_per_cation_site_A3": 25.28, "by_element": {"Al": {"coordination": 3.9, "bond_A": 1.929, "bader_charge_e": 2.48}, "Y": {"coordination": 4.1, "bond_A": 2.239, "bader_charge_e": 1.96}, "N": {"coordination": 3.4, "bond_A": 1.976, "bader_charge_e": -2.31}}, "mean_stress_in_the_plane_GPa": 2.5}, "r²SCAN": {"a_A": 3.384, "c_A": 5.127}, "PBEsol": {"a_A": 3.384, "c_A": 5.092}, "LDA": {"a_A": 3.358, "c_A": 5.048}, "gap_eV": {"r²SCAN+rVV10": 3.07, "r²SCAN": 3.11, "PBEsol": 2.61, "LDA": 2.59, "HSE06": 3.84}}, "layered hexagonal (held flat)": {"r²SCAN+rVV10": {"a_A": 3.379, "c_A": 4.816, "c_over_a": 1.425, "mean_u": 0.5, "least_and_most_buckling_of_a_column_A": [0.0, 0.0], "volume_per_cation_site_A3": 23.81, "by_element": {"Al": {"coordination": 3.5, "bond_A": 1.88, "bader_charge_e": 2.49}, "Y": {"coordination": 4.3, "bond_A": 2.205, "bader_charge_e": 1.95}, "N": {"coordination": 3.1, "bond_A": 1.926, "bader_charge_e": -2.31}}, "mean_stress_in_the_plane_GPa": -14.0}, "r²SCAN": {"a_A": 3.384, "c_A": 4.851}, "PBEsol": {"a_A": 3.384, "c_A": 4.748}, "LDA": {"a_A": 3.358, "c_A": 4.701}, "gap_eV": {"r²SCAN+rVV10": 1.94, "r²SCAN": 2.03, "PBEsol": 1.41, "LDA": 1.34, "HSE06": 2.6}, "last_filled_and_first_empty_levels'_shifts_from_the_wurtzite_phase_eV": {"HSE06": [0.84, -0.39]}}}, "r²SCAN+rVV10_structure_of_the_wurtzite_phase": {"cell_A": [[10.138, 0.0, 0.0], [0.0, 11.706, 0.0], [0.0, 0.0, 10.227]], "fractional_positions": {"Al": "0.9993 0.0171 0.9989; 0.1667 0.2406 0.0011; 0.9960 0.1562 0.2499; 0.9921 0.0131 0.5051; 0.1423 0.2569 0.5027; 0.9916 0.1724 0.7524; 0.1590 0.4112 0.7522; 0.9884 0.6757 0.2653; 0.1508 0.9300 0.2621; 0.9847 0.4942 0.5161; 0.9896 0.6717 0.7435; 0.1550 0.9234 0.7534; 0.3304 0.1684 0.2687; 0.5106 0.4046 0.2662; 0.5173 0.2470 0.4916; 0.3411 0.4943 0.0106; 0.5049 0.7435 0.9969; 0.5207 0.9200 0.2640; 0.5218 0.7501 0.5096; 0.5127 0.9066 0.7442; 0.8307 0.2440 0.9932; 0.6758 0.1560 0.2661; 0.6811 0.9956 0.5055; 0.8328 0.2477 0.5092; 0.6768 0.1620 0.7411; 0.8281 0.4106 0.7470; 0.6536 0.4955 0.9960; 0.8420 0.9225 0.2649; 0.6822 0.5020 0.5110; 0.8273 0.7503 0.5120; 0.6754 0.6670 0.7492; 0.8437 0.9262 0.7422", "Y": "0.1549 0.4080 0.2311; 0.9898 0.4945 0.9725; 0.1496 0.7593 0.0038; 0.1508 0.7595 0.4910; 0.3382 0.9946 0.0046; 0.5058 0.2568 0.0125; 0.3430 0.9976 0.4829; 0.3258 0.1645 0.7292; 0.5089 0.4142 0.7342; 0.3426 0.6765 0.2381; 0.3287 0.4899 0.4820; 0.3349 0.6726 0.7479; 0.6739 0.0009 0.9947; 0.8297 0.4070 0.2500; 0.8244 0.7617 0.9867; 0.6745 0.6661 0.2471", "N": "0.9962 0.0026 0.1914; 0.1643 0.2189 0.1898; 0.9888 0.1699 0.4403; 0.1282 0.4108 0.4476; 0.0010 0.0131 0.6905; 0.1347 0.2604 0.6888; 0.9992 0.1770 0.9414; 0.1863 0.4032 0.9583; 0.9876 0.5300 0.1880; 0.1464 0.7668 0.2341; 0.9698 0.6521 0.4546; 0.1410 0.9423 0.4416; 0.9949 0.4981 0.7121; 0.1421 0.7636 0.7137; 0.9896 0.6693 0.9221; 0.1471 0.9385 0.9379; 0.3420 0.0011 0.2376; 0.5056 0.2392 0.2351; 0.3250 0.1957 0.4580; 0.5325 0.4094 0.4553; 0.3353 0.9710 0.7067; 0.5235 0.2320 0.6774; 0.3242 0.1728 0.9456; 0.4936 0.4322 0.9465; 0.3534 0.4813 0.2131; 0.5142 0.7790 0.1781; 0.3555 0.6826 0.4648; 0.5370 0.9037 0.4470; 0.3089 0.4886 0.6965; 0.5294 0.7522 0.6913; 0.3409 0.6575 0.9828; 0.5087 0.8901 0.9254; 0.6766 0.0006 0.2174; 0.8327 0.2234 0.1828; 0.6786 0.1595 0.4513; 0.8308 0.4102 0.4697; 0.6750 0.9983 0.6955; 0.8331 0.2482 0.6943; 0.6797 0.1741 0.9245; 0.8011 0.4011 0.9388; 0.6468 0.4833 0.1822; 0.8513 0.7706 0.2060; 0.6739 0.6627 0.4627; 0.8416 0.9170 0.4556; 0.6928 0.5129 0.6933; 0.8323 0.7580 0.7018; 0.6497 0.6513 0.9404; 0.8592 0.9382 0.9242"}}, "run_times": ["one phase's search with PET-MAD, and its r²SCAN+rVV10 relaxations in our DFT code (96 atoms): 172 s on 4 vCPUs (AMD EPYC).", "one phase's search with PET-MAD, and its r²SCAN+rVV10 relaxations in our DFT code (96 atoms): 146 s on 8 vCPUs (AMD EPYC).", "one phase's r²SCAN+rVV10 relaxations in our DFT code as a clamped film, with starts and steps from PET-MAD (96 atoms): 182 s on 8 vCPUs (Intel Xeon).", "one route's r²SCAN+rVV10 relaxations and elastic bands in our DFT code, with starts and steps from PET-MAD (96 atoms): 1,038 s on 8 vCPUs (AMD EPYC 9755).", "r²SCAN+rVV10 single points in our DFT code, with a search for lower electronic states and Bader charges (96 atoms): 677 s on 8 vCPUs (AMD EPYC 9755).", "the phases, bands and saddle relaxed again in r²SCAN, in our DFT code, with steps from PET-MAD (96 atoms): 474 s on 8 vCPUs (AMD EPYC 9755).", "r²SCAN single points in our DFT code, with a search for lower electronic states (96 atoms): 268 s on 8 vCPUs (AMD EPYC 9755).", "the phases, bands and saddle relaxed again in PBEsol, in our DFT code, with steps from PET-MAD (96 atoms): 446 s on 8 vCPUs (AMD EPYC 9755).", "PBEsol single points in our DFT code, with a search for lower electronic states (96 atoms): 50 s on 8 vCPUs (AMD EPYC 9755).", "the phases, bands and saddle relaxed again in LDA, in our DFT code, with steps from PET-MAD (96 atoms): 467 s on 8 vCPUs (AMD EPYC 9755).", "LDA single points in our DFT code, with a search for lower electronic states (96 atoms): 60 s on 8 vCPUs (AMD EPYC 9755).", "HSE06 single points in our DFT code, with a search for lower electronic states (96 atoms): 25 s on one H100."]}